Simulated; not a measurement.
{"formula": "ErPt3Al5", "space_group": "Pnma", "property": "Bader charges", "method": {"name": "r²SCAN, with Bader's analysis of the density", "program": "our DFT code", "known_error": "In our tests on ten compounds of lanthanides with 4f in the core, our DFT code's charge on the lanthanide was 0.03 to 0.08 e higher than VASP's, and no other element's differed by more."}, "notes": ["Sites are numbered by element in the order of the structure's list, and are given only where an element's atoms differ by 0.05 e or more.", "A Bader charge is not an oxidation state: in a salt it's usually smaller, and in an alloy it also counts how the atoms share the space.", "Our own script averages the atoms' charges, and gives any maximum of the density on a bond between two like atoms of a non-metal or metalloid to those atoms.", "Electrons between the atoms, as in an electride, count as an atom's unless the density has a maximum there.", "The values leave out spin–orbit coupling.", "The remaining notes are on the crystal's structure and ground state.", "Er is calculated as trivalent, with its 4f electrons held in the core, so their moment and levels are left out. Its PAW file is pslibrary's, regenerated with an added f projector that was set by agreement with VASP.", "The ground state's values with spin–orbit coupling are our DFT code's without it, plus the changes that VASP finds in r²SCAN, since our DFT code can't add it with our PAW files that hold 4f electrons in the core."], "values": {"mean_charges_e": {"Er": 1.74, "Pt": -3.77, "Al": 1.91}, "charges_of_unlike_sites_e": {"Pt1": -3.98, "Pt2": -3.61, "Pt3": -3.71, "Al1": 1.99, "Al2": 1.89, "Al3": 1.92, "Al4": 1.86, "Al5": 1.92}, "mean_basin_volumes_Å3": {"Er": 16.2, "Pt": 34.1, "Al": 6.7}}, "structure": {"cell": {"a": 20.379, "b": 4.064, "c": 7.33}, "sites": [["Er", "4c", 0.1389, 0.25, 0.1175], ["Pt", "4c", 0.2429, 0.25, 0.6355], ["Pt", "4c", 0.4143, 0.25, 0.9182], ["Pt", "4c", 0.4257, 0.25, 0.3427], ["Al", "4c", 0.0161, 0.25, 0.3841], ["Al", "4c", 0.1195, 0.25, 0.6478], ["Al", "4c", 0.291, 0.25, 0.9452], ["Al", "4c", 0.2987, 0.25, 0.3271], ["Al", "4c", 0.4923, 0.25, 0.6309]], "relaxed_in": "r²SCAN", "starting_structure": "a measured one from the Crystallography Open Database"}, "ground_state": {"method": "r²SCAN", "program": "our DFT code", "energy_above_hull_meV_per_atom": 0, "magnetic_order_without_4f_moments": "none"}, "run_times": {"this_property": ["Our DFT code, r²SCAN single point with Bader charges (36 atoms, 160 k-points): 70 s on 16 vCPUs (AMD EPYC)."]}}